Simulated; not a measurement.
{"formula": "Zr8C3ON3", "space_group": "R-3m", "property": "relaxed structure and formation energy", "method": {"name": "r²SCAN", "program": "dft", "known_error": "On compounds other than oxides and halides in our tests, it missed measured formation enthalpies by 0.06 eV per atom and volumes by 1.6% on average. Its competing phases and elements may have used any of our builds. Put on one zero, their energies agreed within 0.13 meV per atom in nine of ten, but about one magnetic run in fifty ended in another state."}, "notes": ["A learned potential took the relaxation's first steps, and DFT finished it. No distortion of lower symmetry was looked for, except any that an order of spins or orbitals brings, so the crystal may be unstable against one.", "The hull is built from a list of measured and predicted phases of these elements, in the same method. Most of those were relaxed by a learned potential and then loosely by DFT, which in a few left the potential's cell as it was.", "In our tests the cohesive energies of 22 transition metals missed by 0.4 eV per atom on average, and a compound carries its elements' errors in proportion.", "The states at the Fermi level are averaged over about 0.1 eV.", "A label such as Zr1 counts that element's sites, in the structure's order.", "The formation energy is relative to ω-Zr (lower in r²SCAN than its usual form), graphite, O₂ molecules and N₂ molecules.", "Our list of phases has no other structure of this formula, so none was compared."], "values": {"formation_energy_eV_per_atom": -1.558, "energy_above_hull_meV_per_atom": 86, "cohesive_energy_eV_per_atom": 7.26, "band_gap_eV": 0.0, "states_at_fermi_level_per_eV_per_atom": 0.48, "unenhanced_sommerfeld_coefficient_mJ_per_K2_per_mol_of_atoms": 1.13, "density_g_per_cm3": 6.86, "volume_Å3_per_atom": 13.3, "magnetic_order": "none", "dimensions_of_bonding": 3, "is_polar": false, "nearest_neighbours_Å": {"Zr–O": 2.3, "Zr–C": 2.31, "Zr–N": 2.33}, "neighbours": {"Zr1": "3 C at 2.31 Å and 3 N at 2.33 Å [ZrC₃N₃ octahedron]", "Zr2": "1 O at 2.30 Å, 2 C at 2.31 Å, 2 N at 2.33 Å and 12 Zr at 3.24 to 3.30 Å", "C": "6 Zr at 2.31 Å", "O": "6 Zr at 2.30 Å", "N": "6 Zr at 2.33 Å"}, "lowest_mixture_of_other_formulas": [{"formula": "Zr6C3N2", "space_group": "C2/m", "share_of_atoms": 0.733, "formation_energy_eV_per_atom": -1.358, "structure_is_by_analogy": true}, {"formula": "ZrN", "space_group": "P6_3/mmc", "share_of_atoms": 0.133, "formation_energy_eV_per_atom": -1.953, "structure_is_from": "our own calculations"}, {"formula": "ZrO", "space_group": "P-62m", "share_of_atoms": 0.133, "formation_energy_eV_per_atom": -2.905, "structure_is_by_analogy": true}], "energy_above_that_mixture_meV_per_atom": 86}, "structure": {"cell": {"a": 6.571, "c": 16.005}, "sites": [["Zr", "6c", 0, 0, 0.2491], ["Zr", "18h", 0.166, 0.834, 0.5824], ["C", "9d", 0.5, 0, 0.5], ["O", "3b", 0, 0, 0.5], ["N", "9e", 0.5, 0, 0]], "relaxed_in": "r²SCAN", "before_relaxation": {"source": "a calculated one from the Alexandria database", "space_group": "R-3m", "cell": {"a": 6.601, "c": 16.117}, "sites": [["Zr", "6c", 0, 0, 0.2491], ["Zr", "18h", 0.1654, 0.8346, 0.5821], ["C", "9d", 0.5, 0, 0.5], ["O", "3b", 0, 0, 0.5], ["N", "9e", 0.5, 0, 0]]}}, "notes_on_the_results": {"notes": ["Through its 3 C and 3 N, Zr1 shares edges with 12 Zr, and corners with 6 Zr (Zr–C/N–Zr 180°). Through its 2 C, 1 O and 2 N, Zr2 shares edges with 8 Zr, and corners with 9 Zr (Zr–C/N/O–Zr 91 to 180°).", "The ZrN in the mixture lies 16 meV per atom below a measured form, which is in space group Fm-3m (COD 1538058).", "No lower state came from starting with parallel spins. The first, coarse run had moments, which died in the relaxation."]}, "run_times": {"relaxation_and_ground_state": ["The learned potential PET-MAD, first guess at the structure, which DFT may not use (15 atoms): 12 s on 4 vCPUs (AMD EPYC).", "r²SCAN single point, 5 runs (15 atoms): from 8 s (196 k-points, light settings) to 27 s (4×4×4 k-mesh, spin-polarised) on 4 vCPUs, summing to 88 s.", "r²SCAN relaxation (15 atoms, 6×6×6 k-mesh, spin-polarised, 5 steps): 27 s on 16 vCPUs (AMD EPYC).", "r²SCAN single point with band energies (15 atoms, 6×6×6 k-mesh, bands at 111 k-points): 10 s on 16 vCPUs (AMD EPYC).", "Together these used 17 vCPU-minutes."]}}